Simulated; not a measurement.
{"formula": "Mg2Zn16Ga", "space_group": "R3m", "property": "plasma frequency and Fermi velocity", "method": {"name": "r²SCAN", "program": "The DFT code and BoltzTraP2 26.3.1", "known_error": "In our tests on 28 metals, its plasma frequencies missed the measured ones by 13% in the median and were mostly too high, most of all in the magnets Fe and FeSn, at 1.7 and 2.6 times the measured."}, "notes": ["BoltzTraP2 interpolated the bands from 1572 irreducible k-points. The sums over the Fermi surface are at 300 K, without spin–orbit coupling. The plasma frequency is Drude's, unscreened. All electrons are taken to have one mean free path λ, which isn't calculated. Correlations that make electrons heavier are left out."], "structure": {"cell": {"a": 8.868, "c": 12.871}, "sites": [["Mg", "3a", 0, 0, 0], ["Mg", "3a", 0, 0, 0.3033], ["Zn", "3a", 0, 0, 0.5483], ["Zn", "9b", 0.1641, 0.8359, 0.1373], ["Zn", "9b", 0.1649, 0.8351, 0.4796], ["Zn", "9b", 0.1713, 0.8287, 0.8229], ["Zn", "18c", 0.0003, 0.3137, 0.6462], ["Ga", "3a", 0, 0, 0.7494]], "relaxed_in": "r²SCAN", "starting_structure": "a calculated one from the Alexandria database"}, "values": {"plasma_frequency_eV": 5.51, "rms_fermi_velocity_1e5_m_per_s": 8.32, "resistivity_times_mean_free_path_1e-16_ohm_m2": 14.3, "lowest_plasma_frequency_eV": 5.5, "highest_plasma_frequency_eV": 5.53, "resistivity_times_mean_free_path_along_best_axis_1e-16_ohm_m2": 14.2, "resistivity_times_mean_free_path_along_worst_axis_1e-16_ohm_m2": 14.4}, "ground_state": {"method": "r²SCAN", "program": "dft", "energy_above_hull_meV_per_atom": 43, "magnetic_order": "none"}, "notes_on_the_results": {"notes": ["The plasma frequency is 5.50 eV in the ab plane and 5.53 along c, with a root mean square of 5.51. On their own k-mesh, these sums have 0.26 states per eV and atom at the Fermi level.", "The resistivity times λ is 14.4 × 10⁻¹⁶ Ω m² in the ab plane and 14.2 along c, with a harmonic mean of 14.3."]}, "run_times": {"this_property": ["r²SCAN single point with band energies, 9 runs (19 atoms, 175 k-points): from 27 s (bands at 44 k-points) to 7.8 min (bands at 1,572 k-points) on 16 vCPUs (Intel Xeon), summing to 21 min.", "BoltzTraP2, band interpolation and Boltzmann transport, 5 runs (19 atoms): from 8 s (7 bands, 98 irreducible k-points) to 22 s (7 bands, 1,572 irreducible k-points) on 4 vCPUs (AMD EPYC), summing to 62 s.", "Together these used 5.8 vCPU-hours."]}}